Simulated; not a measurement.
{"formula": "AgTaF6", "space_group": "R-3", "property": "relaxed structure and formation energy", "method": {"name": "r²SCAN", "program": "dft", "known_error": "On oxides and halides in our tests, it missed measured formation enthalpies by 0.07 eV per atom and volumes by 1% on average. Its competing phases and elements may have used any of our builds. Put on one zero, their energies agreed within 0.13 meV per atom in nine of ten, but about one magnetic run in fifty ended in another state."}, "notes": ["The values with spin–orbit coupling rest on a further run, with no atom moved. All the others leave it out.", "The hull is built from a list of measured and predicted phases of these elements, in the same method. Most of those were relaxed by a learned potential and then loosely by DFT, which in a few left the potential's cell as it was.", "In our tests the cohesive energies of 22 transition metals missed by 0.4 eV per atom on average, and a compound carries its elements' errors in proportion.", "The formation energy is relative to fcc Ag, bcc Ta and F₂ molecules.", "r²SCAN puts Cu's and Ag's filled d levels too high, so such a compound's gap is typically 1 to 2 eV too narrow, and can close.", "With spin–orbit coupling a gap in r²SCAN is usually too narrow, so it needn't be nearer the real one than the gap without."], "values": {"formation_energy_eV_per_atom": -2.96, "energy_above_hull_meV_per_atom": 6, "cohesive_energy_eV_per_atom": 4.97, "band_gap_eV": 3.87, "gap_is_direct": false, "least_direct_gap_eV": 4.0, "density_g_per_cm3": 5.16, "volume_Å3_per_atom": 16.19, "magnetic_order": "none", "formation_energy_with_spin_orbit_eV_per_atom": -2.957, "band_gap_with_spin_orbit_eV": 3.7, "least_direct_gap_with_spin_orbit_eV": 3.8, "dimensions_of_bonding": 3, "is_polar": false, "nearest_neighbours_Å": {"Ta–F": 1.91, "Ag–F": 2.45}, "neighbours": {"Ag": "6 F at 2.45 Å [AgF₆ octahedron, angles 83 to 97°]", "Ta": "6 F at 1.91 Å [TaF₆ octahedron]", "F": "1 Ta at 1.91 Å and 1 Ag at 2.45 Å (Ta–F–Ag 137°)"}, "lowest_mixture_of_other_formulas": [{"formula": "TaF5", "space_group": "C2/m", "share_of_atoms": 0.5, "formation_energy_eV_per_atom": -3.468, "structure_is_from": "the Materials Project"}, {"formula": "Ag3TaF8", "space_group": "C2/c", "share_of_atoms": 0.5, "formation_energy_eV_per_atom": -2.383, "structure_is_by_analogy": true}], "energy_above_that_mixture_meV_per_atom": -35}, "measured": ["Measured on TaAgF6 (P42/mcm): volume 14.98 Å³/atom (diffraction)."], "structure": {"cell": {"a": 5.273, "c": 16.139}, "sites": [["Ag", "3a", 0, 0, 0], ["Ta", "3b", 0, 0, 0.5], ["F", "18f", 0.0003, 0.2944, 0.5689]], "relaxed_in": "r²SCAN", "before_relaxation": {"source": "a calculated one from the Alexandria database", "space_group": "R-3", "cell": {"a": 5.551, "c": 15.96}, "sites": [["Ag", "3a", 0, 0, 0], ["Ta", "3b", 0, 0, 0.5], ["F", "18f", 0.0143, 0.2898, 0.5702]]}}, "notes_on_the_results": {"notes": ["DFT reaches this structure both by itself and after a learned potential has taken the relaxation's first steps. No distortion of lower symmetry was looked for, except any that an order of spins or orbitals brings, so the crystal may be unstable against one.", "Through its 6 F, Ag shares corners with 6 Ta. Through its 6 F, Ta shares corners with 6 Ag.", "The crystal lies 6 meV per atom above another structure of this formula, a measured one (COD 1509333) in space group P4_2/mcm. That structure has a formation energy of −2.966 eV per atom and 14.6 Å³ per atom, and is listed with 16 atoms in its primitive cell. On its own mesh of k-points, that structure's gap is 3.9 eV in r²SCAN.", "No moments survive from a start with parallel spins.", "The band gap is indirect, from the zone-boundary point k = (0.5, 0, 0.5) to the zone-boundary point k = (0, 0.5, 1). The least direct gap lies at the zone-boundary point k = (0, 0.5, 1). Here k is in the reciprocal axes of the conventional cell."]}, "run_times": {"relaxation_and_ground_state": ["The learned potential PET-MAD, first guess at the structure, which DFT may not use (8 atoms): 14 s on 4 vCPUs (AMD EPYC).", "r²SCAN single point, 4 runs (8 atoms): from 5 s (4×4×4 k-mesh) to 8 s (320 k-points) on 4 vCPUs (AMD EPYC), summing to 29 s.", "r²SCAN relaxation, 3 runs (8 atoms): from 7 s (50 k-points, 4 steps) to 10 s (4×4×4 k-mesh, 7 steps) on 4 vCPUs (AMD EPYC), summing to 27 s.", "r²SCAN single point with band energies, 2 runs (8 atoms, 81 k-points): 6 s (bands at 31 k-points) and 9 s (bands at 90 k-points) on 4 vCPUs (AMD EPYC).", "r²SCAN+SOC single point with band energies (8 atoms, 4×4×4 k-mesh, bands at 8 k-points): 9 s on 4 vCPUs (AMD EPYC).", "r²SCAN+SOC single point with band energies (8 atoms, 4×4×4 k-mesh, with a search for the band edges over many further k-points): 5 s on 16 vCPUs (AMD EPYC).", "Together these used 7.6 vCPU-minutes."]}}